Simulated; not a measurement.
{"material": "HfO2 with La on 6.25% of the cation sites and Nb on 6.25% of the cation sites, as a (001) film at -2% biaxial strain", "series": ["Fluorite oxides with 2 La on cation sites and 2 Nb on cation sites, in a cell of 32 formula units, as a (001) film at -2% strain: the host changes", "HfO2 with 2 X on cation sites and 2 Nb on cation sites, in a cell of 32 formula units, as a (001) film at -2% strain: the element X changes", "HfO2 with 2 La on cation sites and 2 Nb on cation sites, in a cell of 32 formula units, as a (001) film: the strain changes"], "method": "Plane-wave PAW DFT in our DFT code, with static nuclei, in a neutral periodic cell of 32 formula units, Hf28La2Nb2O64. Structures were searched with the learned potential PET-MAD, which also proposed the steps, and relaxed on r²SCAN+rVV10's forces at the k-point (¼, ¼, ¼). Values in r²SCAN, PBEsol and LDA are each relaxed again in that functional, on its own lattice, and HSE06's are single points on the r²SCAN+rVV10 structures. Energies, gaps and charges are taken on four k-points that include Γ, after a search for lower electronic states, which also tries spin in the main method, and in the others if the gap is narrow. A gap is between the last filled and the first empty level there, a defect's included. The smooth cutoff is centred at 570 eV, or 510 eV in HSE06. The film is a bulk cell with no surfaces, whose plane is held at this strain from the same composition's stress-free polar phase (positive is tensile). It can stretch and shear out of that plane. The polar phase's long axis is a, its polar and spacer layers alternate along b, and its polar axis is c. Space groups are those of the pure oxides. The starting state was tested for a plateau by relaxing its atoms further, towards 0.001 eV/Å, and then its cell if they moved, and any fall of over 0.5 meV per formula unit was kept. The reversed states and any minimum on a route weren't tested so. The cations are in one fixed quasi-random arrangement. Coordinations are Hoppe's effective ones, with their weighted bond lengths. The dopants' and vacancies' sites aren't searched again in the reversed state, so it can differ in energy. Uniform reversal is a climbing elastic band on which the rows of anions along c are held in step, as is the ions' net shift along a and b. The atoms are otherwise free. A barrier is its top over the starting state. That top wasn't tested for a second unstable direction, so a lower way may lie beside it. The polarisation is half the charge that a reversal moves along c, by Berry phases. Those phases, and the images' and the reversed state's energies, are at (¼, ¼, ¼). The steepest slope is the field along c at which the band's own path would run downhill throughout. Nothing is relaxed in a field, so it only estimates the intrinsic coercive field. Real films switch by nuclei and moving walls, at lower fields. The free path holds no atoms, and its barrier depends on the cell's size. It was searched with PET-MAD, on which its way between the saddles rests. The other methods have only the saddle that is highest in the main one.", "known_errors": ["The checks against measurements give mean differences, for r²SCAN+rVV10 unless another method is named. Our marks were set beforehand. A value's is in brackets, and changes between compositions or stresses have to be within 50% of their size, with 80% going the right way.", "The polarisation by the tetragonal route, against spontaneous ones inferred from Y-doped HfO2 films: 12% off on 3 values (mark 20%). This met our marks.", "That polarisation, against √3 times the remanent one of (111) HfO2 films with Ce, Y or Zr: 2.1 times as large on 5 values (mark 20%); the changes are 46% off; 2 of 2 go the right way. This missed our marks. A remanent value counts only the part of a film that is polar and switches.", "The steepest slope of a uniform reversal's energy against its polarisation, on the route where it's least, against the coercive fields along c of (111) HfO2 films with Ce, Y or Zr: 7.7 times as large on 5 values (mark 50%). This missed our marks. Films switch by nuclei and moving walls.", "Barriers have no measured values. Other dopants weren't checked, nor the effects of vacancies or strain.", "VASP's r²SCAN+rVV10 differs by 4% on 22 barriers (of 74 meV per formula unit on average).", "In undoped crystals, on 24 barriers (of 106 meV per formula unit on average), the differences from the RPA are 5% for r²SCAN+rVV10, 7% for r²SCAN, 5% for PBEsol, 9% for LDA and 12% for HSE06.", "The free path is searched twice, the second time harder, and the lower sound one is kept. ", "Our DFT code warns that the Berry phases' mesh is coarse, but 2×2×4 k-points changed 15 polarisations by 0.3% at most.", "Another quasi-random arrangement of the dopants changed 48 uniform barriers by 11% on average, and 37 meV per formula unit at most."], "starting_state": {"r²SCAN+rVV10": {"a_b_c_A": [5.152, 4.957, 5.153], "angles_deg": [89.4, 89.8, 90.0], "volume_per_cation_site_A3": 32.9, "by_element": {"La": {"coordination": 6.8, "bond_A": 2.347, "bader_charge_e": 2.14}, "Hf": {"coordination": 6.7, "bond_A": 2.118, "bader_charge_e": 2.72}, "Nb": {"coordination": 6.5, "bond_A": 2.035, "bader_charge_e": 2.88}, "O": {"coordination": 3.3, "bond_A": 2.115, "bader_charge_e": -1.35}}, "mean_anion_shifts_from_fluorite_A": {"tetragonal_along_a": 0.337, "polar_along_c": 0.294, "antipolar_along_c": 0.291}, "mean_stress_in_the_plane_GPa": -9.7}, "gap_eV": {"r²SCAN+rVV10": 3.49, "HSE06": 4.61}}, "uniform_reversal": {"by the tetragonal structure": {"motion": "The threefold oxygens go back through their fluorite sites, and the same layers end polar.", "barrier_meV_per_formula_unit": {"r²SCAN+rVV10": 56.5, "r²SCAN": 56.3, "PBEsol": 49.9, "LDA": 46.4, "HSE06": 49.1}, "polarisation_uC_per_cm2": {"r²SCAN+rVV10": 58.0, "r²SCAN": 56.2, "PBEsol": 57.8, "LDA": 59.3}, "steepest_slope_as_a_field_there_and_back_MV_per_cm": {"r²SCAN+rVV10": [13.7, 14.8], "r²SCAN": [13.7, 14.3], "PBEsol": [12.5, 14.0], "LDA": [12.1, 13.5]}, "reversed_state's_energy_meV_per_formula_unit": {"r²SCAN+rVV10": -6.8, "r²SCAN": -6.7, "PBEsol": -6.5, "LDA": -6.7}, "r²SCAN+rVV10": {"tetragonal_minimum": "yes", "anions'_mean_travel_against_the_cations_A": 0.586, "effective_charge_of_an_anion_over_that_travel_e": -2.03, "images": {"charge_switched_uC_per_cm2": [0.0, 7.0, 14.6, 22.9, 32.5, 43.6, 55.9, 70.1, 81.9, 92.1, 101.0, 108.8, 116.0], "energy_meV_per_formula_unit": [0.0, 8.8, 29.1, 48.9, 56.5, 50.0, 43.0, 49.3, 55.9, 47.6, 25.8, 3.0, -6.8], "largest_force_left_eV_per_A": 0.04}}, "top": {"r²SCAN+rVV10": {"a_b_c_A": [5.152, 4.957, 5.155], "angles_deg": [89.2, 89.2, 90.0], "volume_per_cation_site_A3": 32.91, "by_element": {"La": {"coordination": 7.6, "bond_A": 2.382, "bader_charge_e": 2.14}, "Hf": {"coordination": 6.6, "bond_A": 2.117, "bader_charge_e": 2.73}, "Nb": {"coordination": 5.2, "bond_A": 1.973, "bader_charge_e": 2.86}, "O": {"coordination": 3.2, "bond_A": 2.116, "bader_charge_e": -1.35}}, "mean_anion_shifts_from_fluorite_A": {"tetragonal_along_a": 0.271, "polar_along_c": 0.12, "antipolar_along_c": 0.089}, "mean_stress_in_the_plane_GPa": -10.3}, "gap_eV": {"r²SCAN+rVV10": 3.63, "HSE06": 4.75}}}, "with the layers changing roles": {"motion": "The spacer layers turn polar as the polar ones turn into spacers. Halfway is the Pbcn structure, or the tetragonal one where the antipolar shift vanishes.", "barrier_meV_per_formula_unit": {"r²SCAN+rVV10": 62.7, "r²SCAN": 61.8, "PBEsol": 55.8, "LDA": 53.0, "HSE06": 55.0}, "polarisation_uC_per_cm2": {"r²SCAN+rVV10": 58.3, "r²SCAN": 56.5, "PBEsol": 58.1, "LDA": 59.6}, "steepest_slope_as_a_field_there_and_back_MV_per_cm": {"r²SCAN+rVV10": [14.4, 15.2], "r²SCAN": [14.1, 14.6], "PBEsol": [13.1, 14.0], "LDA": [13.2, 14.4]}, "reversed_state's_energy_meV_per_formula_unit": {"r²SCAN+rVV10": -3.0, "r²SCAN": -3.0, "PBEsol": -2.7, "LDA": -2.6}, "antipolar_shift_near_halfway_A": {"r²SCAN+rVV10": 0.01, "r²SCAN": 0.02, "PBEsol": 0.01, "LDA": 0.01}, "r²SCAN+rVV10": {"anions'_mean_travel_against_the_cations_A": 0.59, "effective_charge_of_an_anion_over_that_travel_e": -2.03, "images": {"charge_switched_uC_per_cm2": [0.0, 11.1, 23.0, 35.0, 44.7, 52.4, 59.0, 61.7, 67.2, 74.5, 82.7, 102.3, 116.7], "energy_meV_per_formula_unit": [0.0, 20.2, 51.4, 60.2, 56.5, 53.2, 52.7, 53.3, 55.4, 59.5, 62.4, 30.0, -3.0], "largest_force_left_eV_per_A": 0.03}}, "top": {"r²SCAN+rVV10": {"a_b_c_A": [5.152, 4.957, 5.149], "angles_deg": [89.6, 91.5, 90.0], "volume_per_cation_site_A3": 32.86, "by_element": {"La": {"coordination": 7.6, "bond_A": 2.377, "bader_charge_e": 2.14}, "Hf": {"coordination": 6.6, "bond_A": 2.118, "bader_charge_e": 2.73}, "Nb": {"coordination": 5.7, "bond_A": 1.995, "bader_charge_e": 2.88}, "O": {"coordination": 3.2, "bond_A": 2.117, "bader_charge_e": -1.35}}, "mean_anion_shifts_from_fluorite_A": {"tetragonal_along_a": 0.269, "polar_along_c": -0.114, "antipolar_along_c": 0.09}, "mean_stress_in_the_plane_GPa": -10.6}, "gap_eV": {"r²SCAN+rVV10": 3.55, "HSE06": 4.67}}}, "across the cation planes": {"motion": "The threefold oxygens go on through a plane of cations, by the Pbcm structure. That moves charge the opposite way to the other two routes.", "barrier_meV_per_formula_unit": {"r²SCAN+rVV10": 131.2, "r²SCAN": 140.1, "PBEsol": 131.2, "LDA": 132.2, "HSE06": 150.4}, "polarisation_uC_per_cm2": {"r²SCAN+rVV10": 67.2, "r²SCAN": 68.3, "PBEsol": 67.6, "LDA": 68.4}, "steepest_slope_as_a_field_there_and_back_MV_per_cm": {"r²SCAN+rVV10": [17.1, 15.3], "r²SCAN": [17.7, 15.8], "PBEsol": [17.8, 16.0], "LDA": [18.9, 17.3]}, "reversed_state's_energy_meV_per_formula_unit": {"r²SCAN+rVV10": 1.8, "r²SCAN": 1.9, "PBEsol": 1.5, "LDA": 1.3}, "r²SCAN+rVV10": {"anions'_mean_travel_against_the_cations_A": 0.7, "effective_charge_of_an_anion_over_that_travel_e": -1.97, "images": {"charge_switched_uC_per_cm2": [0.0, 7.1, 16.4, 29.4, 46.0, 67.2, 85.8, 102.9, 116.9, 127.2, 134.4], "energy_meV_per_formula_unit": [0.0, 8.1, 35.4, 79.4, 115.9, 130.9, 118.3, 80.9, 38.6, 9.9, 1.8], "largest_force_left_eV_per_A": 0.04}}, "top": {"r²SCAN+rVV10": {"a_b_c_A": [5.152, 4.957, 5.124], "angles_deg": [90.7, 89.7, 90.0], "volume_per_cation_site_A3": 32.71, "by_element": {"La": {"coordination": 6.8, "bond_A": 2.385, "bader_charge_e": 2.13}, "Hf": {"coordination": 6.2, "bond_A": 2.108, "bader_charge_e": 2.71}, "Nb": {"coordination": 5.7, "bond_A": 1.981, "bader_charge_e": 2.86}, "O": {"coordination": 3.0, "bond_A": 2.094, "bader_charge_e": -1.34}}, "mean_anion_shifts_from_fluorite_A": {"tetragonal_along_a": 0.368, "polar_along_c": 0.639, "antipolar_along_c": 0.641}, "mean_stress_in_the_plane_GPa": -6.0}, "gap_eV": {"r²SCAN+rVV10": 3.59, "HSE06": 4.67}}}}, "easiest_uniform_route": {"r²SCAN+rVV10": "by the tetragonal structure", "r²SCAN": "by the tetragonal structure", "PBEsol": "by the tetragonal structure", "LDA": "by the tetragonal structure", "HSE06": "by the tetragonal structure"}, "lowest_free_path_found": {"search": "PET-MAD relaxed 14 paths, towards 3 reversed states. The one that was kept, by its r²SCAN+rVV10 top, began as the route across the cation planes, taken by single rows of oxygen. It has 6 high summits in PET-MAD, of which r²SCAN+rVV10 refined 2.", "barrier_meV_per_formula_unit": {"r²SCAN+rVV10": 32.1, "r²SCAN": 31.2, "PBEsol": 29.1, "LDA": 32.6, "HSE06": 33.4}, "PET-MAD": {"deepest_well_on_the_way_under_both_polar_states_meV_per_formula_unit": 30}, "r²SCAN+rVV10": {"barrier_eV_per_cell": 1.03, "barrier_over_the_lowest_uniform_one": 0.57, "rows_of_oxygen_at_the_top": {"under a fifth of the way": 5, "on their way": 3, "over four fifths of the way": 0}}, "top": {"r²SCAN+rVV10": {"a_b_c_A": [5.152, 4.957, 5.183], "angles_deg": [86.9, 89.7, 90.0], "volume_per_cation_site_A3": 33.04, "by_element": {"La": {"coordination": 6.7, "bond_A": 2.35, "bader_charge_e": 2.13}, "Hf": {"coordination": 6.6, "bond_A": 2.115, "bader_charge_e": 2.72}, "Nb": {"coordination": 6.4, "bond_A": 2.03, "bader_charge_e": 2.88}, "O": {"coordination": 3.3, "bond_A": 2.11, "bader_charge_e": -1.34}}, "mean_anion_shifts_from_fluorite_A": {"tetragonal_along_a": 0.329, "polar_along_c": 0.429, "antipolar_along_c": 0.436}, "mean_stress_in_the_plane_GPa": -8.8}, "gap_eV": {"r²SCAN+rVV10": 3.43, "HSE06": 4.53}}}, "changes": {"from": "HfO2 with La on 6.25% of the cation sites and Nb on 6.25% of the cation sites, as a (001) film at 0% biaxial strain", "the barrier to uniform reversal by the tetragonal structure, in meV per formula unit": {"r²SCAN+rVV10": 0.5, "r²SCAN": 2.4, "PBEsol": -1.7, "LDA": -4.8, "HSE06": -1.3, "methods_agree_on_the_sign": "no"}, "the barrier to uniform reversal with the layers changing roles, in meV per formula unit": {"r²SCAN+rVV10": 8.2, "r²SCAN": 8.6, "PBEsol": 5.6, "LDA": 3.7, "HSE06": 5.5, "methods_agree_on_the_sign": "yes"}, "the barrier to uniform reversal across the cation planes, in meV per formula unit": {"r²SCAN+rVV10": -19.7, "r²SCAN": -24.3, "PBEsol": -21.0, "LDA": -16.9, "HSE06": -28.0, "methods_agree_on_the_sign": "yes"}, "the barrier on the lowest free path found, in meV per formula unit": {"r²SCAN+rVV10": -8.0, "r²SCAN": -10.9, "PBEsol": -9.4, "LDA": -6.6, "HSE06": -11.0, "methods_agree_on_the_sign": "yes"}, "the polarisation that reverses by the tetragonal structure, in μC/cm²": {"r²SCAN+rVV10": 6.2, "r²SCAN": 6.8, "PBEsol": 5.9, "LDA": 4.9, "methods_agree_on_the_sign": "yes"}, "the polarisation that reverses across the cation planes, in μC/cm²": {"r²SCAN+rVV10": -1.3, "r²SCAN": -1.9, "PBEsol": -1.0, "LDA": 0.2, "methods_agree_on_the_sign": "too close to tell"}}, "r²SCAN+rVV10_structure_at_the_top_by_the_tetragonal_structure": {"cell_A": [[10.303, 0.0, 0.0], [0.0, 9.915, 0.0], [0.144, 0.143, 10.309]], "fractional_positions": {"La": "0.0056 0.0007 0.0176; 0.5064 0.4996 0.5149", "Hf": "0.0044 0.0030 0.5133; 0.9927 0.2483 0.2655; 0.9970 0.2468 0.7577; 0.0022 0.4997 0.0130; 0.0067 0.5027 0.5132; 0.9936 0.7439 0.2633; 0.9942 0.7471 0.7601; 0.2491 0.0052 0.2607; 0.2447 0.0054 0.7562; 0.2621 0.2419 0.0048; 0.2547 0.2487 0.5125; 0.2403 0.5062 0.7638; 0.2616 0.7464 0.0126; 0.2524 0.7545 0.5096; 0.5095 0.0039 0.0149; 0.5034 0.0006 0.5114; 0.4946 0.2474 0.2616; 0.4947 0.2416 0.7607; 0.5072 0.5051 0.0086; 0.4938 0.7457 0.2557; 0.7395 0.0099 0.2636; 0.7488 0.0026 0.7642; 0.7573 0.2513 0.0094; 0.7628 0.2484 0.5164; 0.7419 0.5077 0.2553; 0.7513 0.5042 0.7629; 0.7600 0.7530 0.0124; 0.7641 0.7465 0.5057", "Nb": "0.2426 0.5009 0.2576; 0.4948 0.7483 0.7607", "O": "0.1479 0.1424 0.1498; 0.1039 0.1442 0.3961; 0.1415 0.1266 0.6361; 0.1237 0.1477 0.8797; 0.0839 0.3975 0.1684; 0.1628 0.4003 0.4028; 0.1020 0.3806 0.6490; 0.1637 0.3952 0.9162; 0.1512 0.6249 0.1404; 0.1032 0.6416 0.3931; 0.1447 0.6288 0.6365; 0.1007 0.6342 0.8898; 0.1136 0.8722 0.1718; 0.1637 0.9020 0.4157; 0.0936 0.8829 0.6544; 0.1691 0.8779 0.8955; 0.3931 0.1264 0.1404; 0.3529 0.1048 0.3988; 0.3923 0.1241 0.6388; 0.3617 0.1000 0.8930; 0.3287 0.3732 0.1540; 0.3942 0.3502 0.3944; 0.3455 0.3677 0.6608; 0.4183 0.3481 0.9150; 0.3942 0.6197 0.1381; 0.3418 0.6185 0.3764; 0.3876 0.6359 0.6568; 0.3534 0.6051 0.8966; 0.3538 0.8757 0.1405; 0.4131 0.8534 0.4031; 0.3459 0.8744 0.6447; 0.4201 0.8482 0.9018; 0.6391 0.1336 0.1291; 0.5997 0.1269 0.3780; 0.6440 0.1222 0.6285; 0.6090 0.1384 0.8843; 0.5828 0.3949 0.1629; 0.6671 0.3748 0.3953; 0.6128 0.3752 0.6758; 0.6664 0.4049 0.9218; 0.6423 0.6322 0.1261; 0.6195 0.6452 0.3723; 0.6497 0.6423 0.6454; 0.5996 0.6427 0.8816; 0.5964 0.8904 0.1646; 0.6633 0.8958 0.4221; 0.5831 0.8886 0.6744; 0.6599 0.8987 0.9188; 0.8784 0.1313 0.1555; 0.8532 0.1094 0.3999; 0.8955 0.1207 0.6431; 0.8533 0.1287 0.8829; 0.8423 0.3761 0.1421; 0.9157 0.3573 0.4090; 0.8535 0.3720 0.6470; 0.9129 0.3678 0.8951; 0.8958 0.6237 0.1399; 0.8583 0.6060 0.3916; 0.8968 0.6203 0.6416; 0.8522 0.6153 0.8966; 0.8440 0.8661 0.1576; 0.9150 0.8567 0.4055; 0.8402 0.8706 0.6437; 0.8926 0.8625 0.8834"}}, "run_times": ["tighter r²SCAN+rVV10 relaxations of the phases in our DFT code, 7 runs (96 atoms): 65 to 119 s each on 8 vCPUs (AMD EPYC, AMD EPYC 9755, Intel Xeon 6975P-C).", "one route's r²SCAN+rVV10 relaxations and elastic bands in our DFT code, with starts and steps from PET-MAD, 3 runs (96 atoms): 823 to 1,331 s each on 8 vCPUs (AMD EPYC 9755).", "a search for paths with PET-MAD, and its r²SCAN+rVV10 saddles in our DFT code, 2 runs (96 atoms): 1,319 to 2,778 s each on 16 vCPUs (AMD EPYC 9755).", "r²SCAN+rVV10 single points in our DFT code, with a search for lower electronic states and Bader charges (96 atoms): 2,357 s on 8 vCPUs (AMD EPYC 9755).", "the phases, bands and saddle relaxed again in r²SCAN, in our DFT code, with steps from PET-MAD (96 atoms): 2,793 s on 8 vCPUs (AMD EPYC 9755).", "tighter r²SCAN relaxations of the phases in our DFT code (96 atoms): 469 s on 8 vCPUs (AMD EPYC 9755).", "r²SCAN single points in our DFT code, with a search for lower electronic states (96 atoms): 1,095 s on 8 vCPUs (AMD EPYC 9755).", "the phases, bands and saddle relaxed again in PBEsol, in our DFT code, with steps from PET-MAD (96 atoms): 2,152 s on 8 vCPUs (AMD EPYC 9755).", "tighter PBEsol relaxations of the phases in our DFT code (96 atoms): 363 s on 8 vCPUs (AMD EPYC 9755).", "PBEsol single points in our DFT code, with a search for lower electronic states (96 atoms): 304 s on 8 vCPUs (AMD EPYC 9755).", "the phases, bands and saddle relaxed again in LDA, in our DFT code, with steps from PET-MAD (96 atoms): 2,440 s on 8 vCPUs (AMD EPYC 9755).", "tighter LDA relaxations of the phases in our DFT code (96 atoms): 253 s on 8 vCPUs (AMD EPYC 9755).", "LDA single points in our DFT code, with a search for lower electronic states (96 atoms): 232 s on 8 vCPUs (AMD EPYC 9755).", "HSE06 single points in our DFT code, with a search for lower electronic states (96 atoms): 92 s on one H100.", "r²SCAN+rVV10 single points in our DFT code, with a search for lower electronic states and Berry phases (96 atoms): 2,736 s on 8 vCPUs (AMD EPYC 9755).", "r²SCAN single points in our DFT code, with a search for lower electronic states and Berry phases (96 atoms): 2,960 s on 8 vCPUs (AMD EPYC 9755).", "PBEsol single points in our DFT code, with a search for lower electronic states and Berry phases (96 atoms): 926 s on 8 vCPUs (AMD EPYC 9755).", "LDA single points in our DFT code, with a search for lower electronic states and Berry phases (96 atoms): 586 s on 8 vCPUs (AMD EPYC 9755)."]}